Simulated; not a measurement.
{"formula": "TiS2", "space_group": "P6_3mc", "property": "relaxed structure and formation energy", "method": {"name": "r²SCAN+rVV10", "program": "dft", "known_error": "On layered crystals in our tests, it missed measured formation enthalpies by 0.08 eV per atom and volumes by 1.9% on average. Its competing phases and elements may have used any of our builds. Put on one zero, their energies agreed within 0.13 meV per atom in nine of ten, but about one magnetic run in fifty ended in another state."}, "notes": ["The hull is built from a list of measured and predicted phases of these elements, in the same method. Most of those were relaxed by a learned potential and then loosely by DFT, which in a few left the potential's cell as it was.", "In our tests the cohesive energies of 22 transition metals missed by 0.4 eV per atom on average, and a compound carries its elements' errors in proportion.", "A label such as S1 counts that element's sites, in the structure's order.", "The formation energy is relative to ω-Ti (lower in r²SCAN+rVV10 than its usual form) and orthorhombic S₈."], "caution": "Some of these results are doubtful; see the notes after them.", "structure": {"cell": {"a": 3.411, "c": 11.697}, "sites": [["Ti", "2b", "1/3", "2/3", 0], ["S", "2a", 0, 0, 0.1205], ["S", "2b", "1/3", "2/3", 0.3801]], "relaxed_in": "r²SCAN+rVV10", "before_relaxation": {"source": "a calculated one from the Open Quantum Materials Database", "space_group": "P6_3mc", "cell": {"a": 3.393, "c": 12.124}, "sites": [["Ti", "2b", "1/3", "2/3", 0], ["S", "2a", 0, 0, 0.1178], ["S", "2b", "1/3", "2/3", 0.3827]]}}, "values": {"formation_energy_eV_per_atom": -1.509, "energy_above_hull_meV_per_atom": 6, "cohesive_energy_eV_per_atom": 5.2, "band_gap_eV": 0.23, "gap_is_direct": false, "least_direct_gap_eV": 0.59, "density_g_per_cm3": 3.15, "volume_Å3_per_atom": 19.65, "magnetic_order": "none", "dimensions_of_bonding": 2, "is_polar": true, "nearest_neighbours_Å": {"Ti–S": 2.42}, "neighbours": {"Ti": "6 S at 2.42 Å [TiS₆ octahedron]", "S1": "3 Ti at 2.42 Å", "S2": "3 Ti at 2.42 Å"}, "shortest_distances_of_other_pairs_Å": {"Ti–Ti": 3.41}, "lowest_mixture_of_other_formulas": [{"formula": "Ti13S24", "space_group": "P-1", "share_of_atoms": 0.822, "formation_energy_eV_per_atom": -1.558, "structure_is_from": "the Materials Project"}, {"formula": "TiS3", "space_group": "P2_1/m", "share_of_atoms": 0.178, "formation_energy_eV_per_atom": -1.161, "structure_is_from": "the Materials Project"}], "energy_above_that_mixture_meV_per_atom": -22}, "measured": ["Measured on TiS2 (P-3m1): band gap 0.2 eV (approximate, degenerate semiconductor).", "Measured on TiS2 (CdI2 type, P-3m1): band gap 0.3 eV (single crystal).", "Measured on TiS2 (P-3m1): cohesive energy 4.94 eV per atom (heats of formation).", "Measured on TiS2 (hexagonal, P-3m1): density 3.22 g/cm³.", "Measured on TiS2 (P-3m1): density 3.28 g/cm³.", "Measured on TiS2 (P-3m1): density 3.22 g/cm³ (approximate).", "Measured on TiS2 (P-3m1): formation enthalpy -407 kJ/mol (powder, thermochemical tables of Kubaschewski et al.).", "Measured on TiS2 (P-3m1): formation enthalpy -400.8 kJ/mol (298.15 K).", "Measured on TiS2 (P-3m1): formation enthalpy -407.1 kJ/mol (298 K).", "Measured on TiS2 (C2/m): volume 39.12 Å³/atom (diffraction)."], "notes_on_the_results": {"notes": ["A learned potential took the relaxation's first steps, and DFT finished it. Its relaxation looked for no distortion of lower symmetry, except any that an order of spins or orbitals brings. A separate calculation of its harmonic phonons, in the same method, gave an imaginary mode. That may mean that the crystal would distort at 0 K. These values are for the structure as given.", "With a gap as narrow as this crystal's, r²SCAN+rVV10 can put the wrong valley lowest, as it does in Ge.", "Through its 6 S, Ti shares edges with 6 Ti.", "The strongest bonds, judged by their lengths, form layers, and the shortest contact between those is S–S at 3.62 Å.", "The crystal lies 6 meV per atom above another structure of this formula, one from the Materials Project in space group P-3m1. That structure has a formation energy of −1.515 eV per atom and 19.3 Å³ per atom, and is listed with 3 atoms in its primitive cell. On its own mesh of k-points, that structure's gap is 0.2 eV in r²SCAN+rVV10 (a full calculation, which looks between those k-points, may find it up to 1 eV narrower, or closed).", "No lower state came from starting with parallel or opposed spins.", "The band gap is indirect, from Γ to M. The least direct gap lies at Γ.", "In r²SCAN+rVV10, a gap as narrow as this crystal's is often half the real one, or less."]}, "run_times": {"relaxation_and_ground_state": ["The learned potential PET-MAD, first guess at the structure, which DFT may not use (6 atoms): 11 s on 4 vCPUs (AMD EPYC).", "r²SCAN+rVV10 single point, 5 runs: from 6 s (6 atoms, 192 k-points, light settings) to 14 s (12 atoms, 96 k-points, spin-polarised, light settings) on 4 vCPUs (AMD EPYC), summing to 46 s.", "r²SCAN+rVV10 relaxation, 2 runs (6 atoms): 14 s (484 k-points, 4 steps) and 15 s (243 k-points, 7 steps) on 4 vCPUs (AMD EPYC).", "r²SCAN+rVV10 single point with band energies, 2 runs (6 atoms, 243 k-points): 7 s (bands at 16 k-points) and 13 s (bands at 109 k-points) on 4 vCPUs (AMD EPYC).", "Together these used 7.1 vCPU-minutes."]}}